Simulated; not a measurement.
{"material": "amorphous Ta₅₂Al₃₅Zr₁₃ oxide", "family": "amorphous high-κ oxides", "design": {"base": "Ta", "second": "Zr", "second_percent": 13, "third": "Al", "third_percent": 35, "fourth": null, "fourth_percent": 0, "nitrogen": 0}, "nominal_atomic_percent": {"Al": 11.35, "O": 67.59, "Ta": 16.86, "Zr": 4.21}, "method": "One cell of this glass, which learned potentials quenched from the melt and DFT then relaxed. One cell's values scatter about the glass's. Springs kept the hot anions from pairing. So fast a quench leaves more disorder than a real glass has, and the composition may really crystallise or unmix. VASP then calculated the cells in r²SCAN+rVV10 at one k-point, without spin. A cell counts as relaxed if no force is over 0.15 eV/Å. A learned potential proposes how the ions follow a strain or a field, and directions in which it slides are pinned. That can leave one cell's modulus a fifth too high. The moduli are Voigt's averages, an upper bound. Neighbours are counted within 1.32 times the cation's usual distance to its three nearest anions, and their means are over the cations. The mean bond length averages each kind of bond's median. The formation energy is from the elements' crystals and molecules, whose runs had their own cutoff and k-meshes, with no correction. The electrons' responses are plain r²SCAN's. The spectrum is of independent electrons on a finer mesh, with the empty bands raised by HSE06's shift. Tauc's line is fitted where α is 30,000 to 200,000 per cm, and no gap is given where it ends well below the cells' lowest transitions. The index is at 633 nm, from ε∞ in a finite field, with that spectrum's dispersion.", "check_against_measurements": {"summary": "Against measurements on dense films and bulk glasses of oxides and oxynitrides, this method's mean error, and its root-mean-square error in a change, were: density 1% low and 5% (45 cases); Young's modulus 18% low and 21% (29 cases); index 1% high and 3% (34 cases); dielectric constant κ 3% low and 37% (76 cases); Tauc gap 13% low and 23% (31 cases, and 1 with no value). Over amorphous materials of all sorts, they were 1% high and 2% for 50 bond lengths, and 1% high and 13% for 53 coordination numbers. No formation energy or thermal conductivity was compared.", "properties": {"density": {"bar": "met", "least_change_taken_as_resolved": "12%"}, "Young's modulus": {"bar": "missed, with an error in a change of 21% (23% among films), against a bar of 11% and 64% for predicting no change", "least_change_taken_as_resolved": "26%"}, "refractive index": {"bar": "missed, with an error in a change of 4.1% among films, against a bar of 3.5% and 19% for predicting no change", "least_change_taken_as_resolved": "7%"}, "dielectric constant κ": {"bar": "missed, with an error in a change of 37% (45% among films), against a bar of 15% and 90% for predicting no change", "least_change_taken_as_resolved": "57%"}, "Tauc gap": {"bar": "missed, with an error in a change of 23%, against a bar of 9% and 39% for predicting no change", "least_change_taken_as_resolved": "26%"}, "mean bond length": {"bar": "missed, with an error in a change of 2.7% among films, against a bar of 2% and 22% for predicting no change", "least_change_taken_as_resolved": "4%"}, "mean coordination number": {"bar": "missed, with an error in a change of 13% (15% among films), against a bar of 10% and 69% for predicting no change", "least_change_taken_as_resolved": "17%"}}}, "atoms_in_the_cell": {"Al": 11, "O": 67, "Ta": 17, "Zr": 4}, "density_g_per_cm3": 6.207, "youngs_modulus_gpa": 81.24, "mean_coordination": 5.188, "mean_bond_length_angstrom": 1.92, "formation_energy_ev_per_atom": -3.135, "bulk_modulus_gpa": 60.686, "shear_modulus_gpa": 31.812, "failures": [], "structure_from_the_learned_potential": {"cubic_cell_side_angstrom": 10.953, "positions_angstrom": {"Al": [[0.464, 4.402, 9.852], [7.397, 5.86, 3.988], [1.769, 7.658, 9.779], [8.575, 7.504, 6.495], [3.68, 10.341, 5.076], [8.38, 0.853, 9.083], [8.099, 4.464, 6.608], [9.432, 10.622, 5.309], [6.354, 3.299, 1.73], [4.764, 6.288, 9.242], [4.038, 2.421, 3.488]], "O": [[0.537, 0.136, 2.387], [0.406, 3.6, 8.327], [2.383, 9.236, 10.43], [9.076, 10.111, 9.26], [6.619, 4.665, 2.884], [8.821, 7.723, 8.258], [0.841, 4.508, 4.219], [0.914, 10.438, 8.507], [2.649, 5.25, 2.254], [10.16, 6.773, 6.025], [6.357, 1.55, 1.357], [8.546, 6.894, 10.898], [10.199, 8.298, 1.641], [6.727, 10.808, 9.882], [4.466, 9.081, 4.16], [2.339, 6.368, 5.506], [10.923, 5.62, 1.802], [5.659, 6.577, 4.292], [3.409, 0.742, 0.436], [1.478, 2.518, 5.883], [4.7, 7.04, 1.747], [7.87, 4.487, 8.349], [7.09, 4.072, 0.298], [8.994, 0.06, 1.746], [1.037, 6.079, 10.264], [6.447, 6.657, 9.706], [5.651, 1.844, 4.028], [7.087, 0.914, 7.745], [4.982, 9.679, 0.691], [3.289, 0.967, 4.37], [0.569, 7.472, 3.744], [7.941, 0.566, 5.231], [5.209, 2.071, 9.846], [10.6, 1.005, 5.37], [4.082, 10.719, 9.012], [10.924, 8.216, 10.067], [3.525, 7.124, 10.253], [7.711, 6.002, 5.871], [5.229, 10.81, 6.086], [2.596, 1.917, 9.003], [10.591, 2.665, 2.204], [9.861, 9.448, 6.595], [3.114, 9.377, 6.456], [1.657, 10.055, 4.428], [9.015, 1.718, 10.542], [9.78, 9.602, 3.866], [9.768, 4.929, 10.351], [7.102, 3.311, 5.839], [2.993, 4.289, 7.51], [4.233, 6.956, 7.697], [4.626, 3.423, 2.055], [7.336, 8.608, 5.777], [7.58, 9.005, 0.679], [0.664, 0.735, 10.833], [6.156, 8.914, 8.216], [9.08, 5.417, 3.687], [1.378, 7.756, 8.032], [6.894, 9.918, 3.227], [2.232, 2.62, 2.927], [4.823, 4.577, 9.315], [4.926, 2.222, 7.063], [4.002, 3.992, 4.494], [1.236, 3.594, 0.244], [9.714, 3.875, 6.164], [7.68, 7.547, 3.206], [9.611, 1.443, 7.905], [2.257, 8.683, 2.011]], "Ta": [[8.398, 9.269, 2.291], [2.26, 0.269, 9.934], [6.463, 1.601, 5.666], [2.792, 7.618, 6.803], [5.608, 10.65, 7.971], [10.494, 9.226, 8.362], [1.23, 4.071, 2.041], [10.186, 1.276, 0.999], [4.095, 3.029, 8.497], [6.232, 8.471, 4.292], [5.355, 0.663, 0.105], [10.632, 5.987, 4.42], [7.822, 5.202, 10.038], [10.378, 6.772, 0.389], [3.736, 8.363, 0.869], [0.704, 9.221, 3.033], [10.715, 2.526, 6.917]], "Zr": [[7.53, 8.566, 9.679], [4.59, 5.353, 2.924], [1.235, 1.174, 4.07], [2.461, 4.291, 5.64]]}}, "structure_relaxed_by_dft": {"cubic_cell_side_angstrom": 10.877, "positions_angstrom": {"Al": [[0.327, 4.29, 9.852], [7.332, 5.915, 3.992], [1.718, 7.495, 9.74], [8.465, 7.546, 6.496], [3.575, 10.253, 4.904], [8.308, 0.878, 9.037], [8.066, 4.505, 6.585], [9.388, 10.578, 5.294], [6.379, 3.206, 1.853], [4.711, 6.196, 9.153], [4.026, 2.422, 3.414]], "O": [[0.635, 0.08, 2.264], [0.413, 3.565, 8.294], [2.375, 9.099, 10.346], [9.056, 10.087, 9.218], [6.614, 4.627, 2.961], [8.702, 7.697, 8.272], [0.871, 4.427, 4.174], [0.945, 10.341, 8.376], [2.613, 5.171, 2.118], [10.08, 6.792, 6.171], [6.371, 1.477, 1.37], [8.363, 6.835, 0.068], [10.143, 8.28, 1.656], [6.711, 10.732, 9.735], [4.381, 9.09, 3.868], [2.113, 6.234, 5.539], [10.761, 5.561, 1.825], [5.573, 6.612, 4.229], [3.439, 0.622, 0.422], [1.506, 2.482, 5.888], [4.759, 6.913, 1.593], [7.792, 4.467, 8.306], [7.069, 4.0, 0.406], [9.029, 0.203, 1.744], [1.004, 5.923, 10.283], [6.331, 6.659, 9.676], [5.686, 1.931, 3.897], [7.019, 0.924, 7.63], [5.061, 9.482, 0.484], [3.273, 1.007, 4.296], [0.515, 7.416, 3.813], [7.922, 0.613, 5.149], [5.221, 1.985, 9.746], [10.549, 1.026, 5.354], [3.976, 10.621, 8.782], [10.83, 8.098, 10.0], [3.459, 6.971, 10.159], [7.615, 6.036, 5.869], [5.226, 10.692, 5.891], [2.595, 1.954, 9.042], [10.625, 2.483, 2.581], [9.713, 9.38, 6.566], [3.169, 9.215, 6.299], [1.67, 10.007, 4.375], [9.014, 1.773, 10.477], [9.757, 9.599, 3.849], [9.604, 4.965, 10.246], [7.117, 3.311, 5.814], [3.018, 4.288, 7.531], [4.232, 6.811, 7.582], [4.636, 3.415, 1.982], [7.25, 8.63, 5.738], [7.651, 9.099, 0.657], [0.657, 0.616, 10.694], [6.069, 8.834, 8.13], [9.058, 5.542, 3.777], [1.39, 7.675, 8.0], [6.857, 9.987, 3.197], [2.285, 2.613, 2.835], [4.941, 4.496, 9.273], [4.851, 2.169, 6.944], [3.999, 3.99, 4.433], [0.708, 3.299, 0.386], [9.723, 3.994, 6.103], [7.587, 7.602, 3.172], [9.488, 1.494, 7.824], [2.258, 8.485, 1.993]], "Ta": [[8.394, 9.358, 2.302], [2.265, 0.203, 9.805], [6.44, 1.624, 5.574], [2.766, 7.502, 6.751], [5.552, 10.561, 7.802], [10.405, 9.145, 8.322], [1.133, 4.052, 2.143], [10.263, 1.394, 0.981], [4.115, 2.981, 8.448], [6.153, 8.526, 4.227], [5.369, 0.603, 0.113], [10.604, 5.936, 4.614], [7.645, 5.164, 10.013], [10.22, 6.707, 0.426], [3.737, 8.253, 0.809], [0.729, 9.115, 2.975], [10.637, 2.538, 6.852]], "Zr": [[7.406, 8.534, 9.651], [4.58, 5.316, 2.84], [1.185, 1.208, 3.938], [2.502, 4.2, 5.65]]}}, "run_times": ["melt and quench on the learned potential PET-MAD-S 1.6 (with VASP's single points, to correct its pressure), 6 runs (98 to 102 atoms): 7,859 to 9,002 s each on 4 vCPUs (AMD EPYC).", "r²SCAN+rVV10 relaxation in VASP, 6 runs (98 to 102 atoms): 445 to 1,576 s each on 16 vCPUs (AMD EPYC, Intel Xeon).", "r²SCAN response to a field in VASP, 4 runs (98 to 102 atoms): 1,772 to 3,295 s each on 16 vCPUs (AMD EPYC).", "r²SCAN+rVV10 force constants in VASP, 4 runs (98 to 102 atoms): 566 to 738 s each on 16 vCPUs (AMD EPYC).", "r²SCAN+rVV10 elastic constants in VASP, 6 runs (98 to 102 atoms): 838 to 2,524 s each on 16 vCPUs (AMD EPYC, Intel Xeon).", "HSE06 levels in VASP, 4 runs (98 to 102 atoms): 187 to 270 s each on 16 vCPUs (AMD EPYC).", "r²SCAN optical spectrum in VASP, 4 runs (98 to 102 atoms): 585 to 931 s each on 16 vCPUs (AMD EPYC)."]}